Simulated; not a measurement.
{"formula": "ZrVGa", "space_group": "Pnma", "property": "orbital make-up of the electronic states", "method": {"name": "r²SCAN, with Löwdin's projections of the states", "program": "our DFT code", "known_error": "In our tests on 61 crystals, our DFT code and VASP agreed within 0.05 eV on a centre and 1 point on a share nine times in ten, but another choice of orbitals often changes a share by 10 to 60% of itself, and typically moves a centre by 0.1 eV, or by 0.3 for an early metal's d and 0.7 for a metal's p."}, "notes": ["Our DFT code projects the states on free atoms' orbitals, made orthogonal by Löwdin's method, and our own script averages over energy, so counts and shares are approximate.", "A shell's centre is the mean energy of the middle 80% of its filled states, over all its element's atoms, and its marks are the means around their 10% and 90% points. Its count includes its share of the bonds, so a formally empty shell has one too.", "Energies are from the Fermi level, and states are counted down to −17 eV. A shell may have gaps between its marks, so its centre is a mean and needn't be a level. Weight in a distant band can pull a mark far out, and the centre too.", "Densities of states are of both spins, and are converged to about 5%, except beside narrow peaks and in dips. Those at the Fermi level are averaged over about 0.1 eV, so beside a steep edge they take in its tail.", "The rest of the states lies in shells that aren't named, such as most elements' outer s, or in no orbital, as between the atoms. Most metals' empty p shells aren't projected on, so their neighbours' counts and shares take in part of that weight.", "The remaining notes are on the crystal's structure and ground state.", "r²SCAN can give a metal moments that are too large, or that the real one lacks, and can choose the wrong order.", "r²SCAN's large moments on V made several metals' volumes over 5% too large in our tests."], "caution": "The crystal's structure or ground state is in some doubt; see the notes after the results.", "values": {"filled_shells": {"Zr 4d": {"electrons_per_atom": 3.0, "centre_eV": -1.71, "lower_mark_eV": -5.0, "upper_mark_eV": -0.5}, "V 3d": {"electrons_per_atom": 3.8, "centre_eV": -1.53, "lower_mark_eV": -3.2, "upper_mark_eV": -0.5}, "Ga 4s": {"electrons_per_atom": 1.2, "centre_eV": -6.79, "lower_mark_eV": -7.9, "upper_mark_eV": -4.2}, "Ga 4p": {"electrons_per_atom": 2.6, "centre_eV": -2.24, "lower_mark_eV": -4.3, "upper_mark_eV": -0.8}}, "states_at_the_fermi_level_per_eV_per_atom": 0.49, "mean_states_per_eV_per_atom_in_ranges_from_the_fermi_level": {"−1.5 to 0 eV": 1.01, "−0.3 to 0 eV": 0.36, "0 to 0.3 eV": 0.73, "0 to 1.5 eV": 0.82}, "shares_at_the_fermi_level_percent": {"V 3d": 44, "Zr 4d": 42, "Ga 4p": 9, "the rest": 4}, "states_at_the_fermi_level_per_eV_per_atom_of_its_element": {"Zr 4d": 0.62, "V 3d": 0.65, "Ga 4s": 0.006, "Ga 4p": 0.14}}, "structure": {"cell": {"a": 7.026, "b": 3.596, "c": 8.365}, "sites": [["Zr", "4c", 0.051, 0.25, 0.1679], ["V", "4c", 0.1215, 0.25, 0.5648], ["Ga", "4c", 0.2515, 0.25, 0.867]], "relaxed_in": "r²SCAN", "starting_structure": "a calculated one from the Alexandria database"}, "ground_state": {"method": "r²SCAN", "program": "our DFT code", "energy_above_hull_meV_per_atom": 28, "magnetic_order": "antiferromagnetic"}, "notes_on_the_results": {"notes": ["Within 1.5 eV of the Fermi level the density of states, per eV and atom and averaged over about 0.1 eV, is highest (1.49) at −1.30 eV. It stays above half of that from −2.12 to −0.43 eV, which reaches beyond those 1.5 eV. Within 1.5 eV of the Fermi level it is lowest (0.33) at −0.15 eV.", "The remaining notes are on the crystal's structure and ground state.", "In its magnetic order, a distortion strains the crystal by up to 0.2% and shifts atoms by up to 0.01 Å, which is averaged out in the structure that is given."]}, "run_times": {"this_property": ["Our DFT code, r²SCAN single point with density of states (24 atoms, 5×5×5 k-mesh, 720-point k-mesh for the density of states, spin-polarised): 2.1 min on 16 vCPUs (AMD EPYC)."]}}